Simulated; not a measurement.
{"formula": "CaAu6Al", "space_group": "P4/mmm", "property": "Mössbauer parameters", "of": {"nucleus": "197Au"}, "method": {"name": "r²SCAN", "program": "dft", "known_error": "Those of linear gold(I) were 11 to 38% too small, and those of square-planar gold(III) up to 1.9 mm/s off, most of all where the measured one is near zero."}, "notes": ["Spin–orbit coupling is left out, which can move the gradients at and beside Au. In our tests it moved some heavy elements' by next to nothing, and Bi's in Bi₂Se₃ by over half.", "Where the asymmetry is near 1, the signs and Vzz's axis say little.", "The line was fitted to shifts from −1.47 to +2.45 mm/s, so one outside that range may be further off."], "values": {"sites": {"Au1": {"isomer_shift_mm_per_s": null, "quadrupole_splitting_mm_per_s": -3.52, "Vzz_1e21_V_per_m2": -33.2, "asymmetry": 0, "Vzz_axis": "along c (towards a neighbouring Au)"}, "Au2": {"isomer_shift_mm_per_s": null, "quadrupole_splitting_mm_per_s": 1.0, "Vzz_1e21_V_per_m2": 8.21, "asymmetry": 0.97, "Vzz_axis": "along c"}}}, "structure": {"cell": {"a": 4.007, "c": 10.033}, "sites": [["Ca", "1a", 0, 0, 0], ["Au", "2h", 0.5, 0.5, 0.1317], ["Au", "4i", 0, 0.5, 0.3348], ["Al", "1b", 0, 0, 0.5]], "relaxed_in": "r²SCAN", "starting_structure": "a calculated one from the Alexandria database"}, "ground_state": {"method": "r²SCAN", "program": "dft", "energy_above_hull_meV_per_atom": 63, "magnetic_order": "none"}, "notes_on_the_results": {"notes": ["The parameters are for atoms at rest. Velocities are for the γ ray of 77.3 keV. The splitting has the sign of eQVzz, for the ground level's tabulated quadrupole moment Q of +547 mb (Stone, IAEA, INDC(NDS)-0833, 2021). A site's number counts its element's sites in the structure's order.", "At Au1 the isomer shift comes out as +3.61 mm/s.", "At Au2 the isomer shift comes out as +2.24 mm/s.", "By Löwdin's projections in the DFT code, Au1's d orbitals hold 9.73 electrons, and dxy + dx²−y² − (dxz + dyz)/2 − dz² is +0.04, with z along the axis of Vzz; Au2's d orbitals hold 9.69 electrons, and dxy + dx²−y² − (dxz + dyz)/2 − dz² is −0.02, with z along the axis of Vzz. These counts move charge from anions to cations, so they compare only between sites with like neighbours, and to about 0.03 electron. A positive imbalance makes Vzz more positive, but uneven p orbitals, which aren't counted, often outweigh it.", "The isomer shift is against a source in Pt, from the density at the nucleus by a straight line that is fitted to the measured shifts of 12 sites. It misses those by nearly a fifth of their range, so the shift isn't given as a value."]}, "run_times": {"this_property": ["r²SCAN single point with electric field gradients (8 atoms, 2,400 k-points): 66 s on 4 vCPUs (Intel Xeon).", "r²SCAN single point with electric field gradients on a coarser k-mesh as a check (8 atoms, 1,152 k-points): 40 s on 4 vCPUs (Intel Xeon).", "r²SCAN single point (8 atoms, 576 k-points): 26 s on 4 vCPUs (AMD EPYC).", "Together these used 8.8 vCPU-minutes."]}}